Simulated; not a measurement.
{"formula": "ScZr2NiAu2Al3", "space_group": "Amm2", "property": "Mössbauer parameters", "of": {"nucleus": "197Au"}, "method": {"name": "r²SCAN", "program": "dft", "known_error": "Those of linear gold(I) were 11 to 38% too small, and those of square-planar gold(III) up to 1.9 mm/s off, most of all where the measured one is near zero."}, "notes": ["Spin–orbit coupling is left out, which can move the gradients at and beside Au. In our tests it moved some heavy elements' by next to nothing, and Bi's in Bi₂Se₃ by over half.", "Where the asymmetry is near 1, the signs and Vzz's axis say little.", "The line was fitted to shifts from −1.47 to +2.45 mm/s, so one outside that range may be further off."], "structure": {"cell": {"a": 4.019, "b": 11.595, "c": 6.8}, "sites": [["Sc", "2a", 0, 0, 0], ["Zr", "4d", 0, 0.2003, 0.4004], ["Ni", "2a", 0, 0, 0.5992], ["Au", "4e", 0.5, 0.165, 0.101], ["Al", "2b", 0.5, 0, 0.3677], ["Al", "4e", 0.5, 0.1182, 0.7185]], "relaxed_in": "r²SCAN", "starting_structure": "a calculated one from the Open Quantum Materials Database"}, "values": {"sites": {"Au": {"isomer_shift_mm_per_s": null, "quadrupole_splitting_mm_per_s": 1.33, "Vzz_1e21_V_per_m2": 11.2, "asymmetry": 0.84, "Vzz_axis": "towards a neighbouring Al"}}}, "ground_state": {"method": "r²SCAN", "program": "dft", "energy_above_hull_meV_per_atom": 5, "magnetic_order": "none"}, "notes_on_the_results": {"notes": ["The parameters are for atoms at rest. Velocities are for the γ ray of 77.3 keV. The splitting has the sign of eQVzz, for the ground level's tabulated quadrupole moment Q of +547 mb (Stone, IAEA, INDC(NDS)-0833, 2021).", "At Au the isomer shift comes out as +6.11 mm/s.", "By Löwdin's projections in the DFT code, Au's d orbitals hold 9.48 electrons, and dxy + dx²−y² − (dxz + dyz)/2 − dz² is −0.02, with z along the axis of Vzz. These counts move charge from anions to cations, so they compare only between sites with like neighbours, and to about 0.03 electron. A positive imbalance makes Vzz more positive, but uneven p orbitals, which aren't counted, often outweigh it.", "The isomer shift is against a source in Pt, from the density at the nucleus by a straight line that is fitted to the measured shifts of 12 sites. It misses those by nearly a fifth of their range, so the shift isn't given as a value."]}, "run_times": {"this_property": ["r²SCAN single point with electric field gradients (9 atoms, 2,496 k-points): 4.3 min on 4 vCPUs (Intel Xeon).", "r²SCAN single point with electric field gradients on a coarser k-mesh as a check (9 atoms, 1,152 k-points): 2.2 min on 4 vCPUs (Intel Xeon).", "r²SCAN single point (9 atoms, 540 k-points): 51 s on 4 vCPUs (AMD EPYC).", "Together these used 29 vCPU-minutes."]}}